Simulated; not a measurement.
{"formula": "C14H8S4", "space_group": "Cc", "property": "spin–orbit splittings at the band edges", "method": {"name": "r²SCAN with spin–orbit coupling", "program": "dft", "known_error": "In our tests on 11 semiconductors with no atom heavier than tellurium, r²SCAN's split-off energies were typically 5% under the measured ones (in Carrier and Wei, arXiv:cond-mat/0403409), while its gaps are usually too narrow, and its spin splittings have had only one test against measurement (Sakano et al., arXiv:1205.3005)."}, "notes": ["The bands, and so the gap, were made self-consistent with spin–orbit coupling, with no atom moved.", "Coordinates of k are in the reciprocal axes of the conventional cell.", "The remaining notes are on the crystal's structure and ground state.", "In a crystal of molecules, the gap in r²SCAN+rVV10 was typically 35 to 45% narrower than by G₀W₀ in our tests."], "structure": {"cell": {"a": 15.15, "b": 11.358, "c": 7.718, "beta": 112.62}, "sites": [["C", "4a", 0, 0.0125, 0], ["C", "4a", 0.0096, 0.4248, 0.5341], ["C", "4a", 0.0263, 0.3132, 0.6181], ["C", "4a", 0.0313, 0.2395, 0.1539], ["C", "4a", 0.0898, 0.0647, 0.0547], ["C", "4a", 0.1054, 0.1774, 0.1313], ["C", "4a", 0.1823, 0.3693, 0.5737], ["C", "4a", 0.268, 0.366, 0.5576], ["C", "4a", 0.3487, 0.0802, 0.0201], ["C", "4a", 0.3652, 0.1909, 0.1037], ["C", "4a", 0.4209, 0.0215, 0.9859], ["C", "4a", 0.426, 0.4264, 0.5245], ["C", "4a", 0.4418, 0.3126, 0.6009], ["C", "4a", 0.4542, 0.2443, 0.1547], ["H", "4a", 0.0437, 0.3271, 0.2142], ["H", "4a", 0.1473, 0.0155, 0.038], ["H", "4a", 0.1753, 0.2181, 0.1755], ["H", "4a", 0.2792, 0.0387, 0.9793], ["H", "4a", 0.3087, 0.2376, 0.1283], ["H", "4a", 0.408, 0.0642, 0.4193], ["H", "4a", 0.4673, 0.33, 0.2214], ["H", "4a", 0.4881, 0.4247, 0.9405], ["S", "4a", 0.1063, 0.4917, 0.5025], ["S", "4a", 0.1414, 0.2557, 0.6781], ["S", "4a", 0.3116, 0.4847, 0.4681], ["S", "4a", 0.3447, 0.2441, 0.6284]], "relaxed_in": "r²SCAN+rVV10", "starting_structure": "a measured one from the Crystallography Open Database"}, "values": {"r²SCAN_gap_without_the_coupling_eV": 2.07, "r²SCAN_gap_with_the_coupling_eV": 2.07, "valence_top_at": "near k = (0, 0.67, 0)", "conduction_bottom_at": "near k = (0.21, 0.54, 0.21)", "valence_spin_splitting_meV": 1, "conduction_spin_splitting_meV": 2}, "ground_state": {"method": "r²SCAN+rVV10", "program": "dft", "energy_above_hull_meV_per_atom": 199, "magnetic_order": "none"}, "notes_on_the_results": {"notes": ["Without the coupling, neither edge is a threefold level that lies clear of the other bands, so no split-off energy is given.", "Spins at the valence edge: the band's two branches lie within 1 meV of each other. The edge lies 0.184 Å⁻¹ from the zone-boundary point k = (1, 0, 0), where time reversal makes them meet, and 3.5 meV higher than the band there. That is more than the splitting, so the edge has been moved by something else, and no linear coefficient describes it.", "Spins at the conduction edge: the band's two branches lie 1.5 meV apart. The edge lies 0.181 Å⁻¹ from the zone-boundary point k = (0.5, 0.5, 0), where time reversal makes them meet, and 4.5 meV lower than the band there. That is more than the splitting, so the edge has been moved by something else, and no linear coefficient describes it.", "The remaining notes are on the crystal's structure and ground state.", "Its volume ends 6% smaller than in the measured structure from which it began. The calculation leaves out thermal and zero-point expansion."]}, "run_times": {"this_property": ["r²SCAN single point, 2 runs (52 atoms): 12 s (18 k-points) and 13 s (75 k-points) on 16 vCPUs.", "r²SCAN single point with band energies, 3 runs (52 atoms, 18 k-points): from 34 s (bands at 30 k-points) to 45 s (bands at 52 k-points) on 16 vCPUs (Intel Xeon), summing to 1.9 min.", "r²SCAN+SOC single point with band energies (52 atoms, 18 k-points, with a search for the band edges over many further k-points): 3.1 min on 16 vCPUs (Intel Xeon).", "Together these used 87 vCPU-minutes."]}}